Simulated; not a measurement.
{"step": "CH3NH* → CH2NH* + H*", "face": "Cu(111)", "about": "Part of a network of reactions for the thermal atomic layer deposition of Cu on itself. The slab was cut from the crystal at rev-vdW-DF2's lattice (a = 3.608 Å), and is 6.2 Å thick, with its lowest 50% of atoms held. In rev-vdW-DF2's tests of this slab with Cl, CO and an adatom, a finer k-mesh than the energies' moved an energy of adsorption by up to 0.02 eV (1.4%), a wider cell (where the site was the same) by 0.03 eV (2.2%), and more held layers by 0.04 eV (3.0%), where the percentages are of those energies' mean size.", "method": "Plane-wave PAW DFT in our DFT code. rev-vdW-DF2 made the structures and vibrations, from starts that learned potentials proposed, and r²SCAN+rVV10, optB88-vdW and RPBE are single points on those structures. optB88-vdW is close kin to rev-vdW-DF2, so their agreement shows little, and RPBE has no dispersion, so it binds large fragments too weakly. A star marks what is adsorbed. Each fragment is alone in its cell on a clean face, where a film that grows is crowded and rough. Energies are electronic, with no zero-point energy unless they say so. The slab is Cu64, with its lowest 32 atoms held, in a cell of 0.90 nm² by 22.5 Å, with a dipole correction. Its k-mesh is 2×2 shifted for structures and 4×4 shifted for energies, which are extrapolated from a Gaussian smearing of 0.2 eV. Each energy had a search for lower electronic states. rev-vdW-DF2's also tested for a magnet, and the other methods have spin only where it found one. Wavenumbers are with the slab held still, so by the reduced mass the stretch of a bond to one of its atoms is too low, by up to about half where that atom is much the lighter. Reactants and products are each at their lowest found, and apart, from runs that aren't among those timed here. Atoms count as bonded within 1.22 times the sum of their covalent radii plus 0.1 Å, and hollows of different stacking aren't told apart.", "search": "The learned potential PET-MAD began 18 scans and 40 guesses with the bonds half made, and refined the lowest, which it also tried at 24 other places. Another learned potential climbed from 32 copies of the lowest tops. DFT tried 2 of the lowest paths, and a lower one may exist. Moves between sites and conformers are taken to be faster than the step. One calculator jumped between all these structures, which is the likely cause of any warning on its trajectory's energy.", "known_errors": ["Against 15 barriers of small molecules on Ru, Rh, Ir and NiAl, derived from measurements (three are those of functionals that match molecular beams, one of them RPBE), the mean absolute error was 0.41 eV (46% of the mean size) in rev-vdW-DF2, 0.50 (55%) in r²SCAN+rVV10, 0.35 (39%) in optB88-vdW and 0.16 (18%) in RPBE. On average rev-vdW-DF2 put the 7 from the gas 0.56 eV (77%) too low, the 5 splittings on the surface 0.29 eV (31%) too low and the 3 recombinations 0.28 eV (22%) too high. In rev-vdW-DF2, 29 differences between them of over 0.2 eV (0.87 on average) were 58% off, and 86% had the right sign. So rev-vdW-DF2 missed our pass mark (0.2 eV and 25%, with differences under 50% off and 85% right in sign). RPBE met it. Trends between faces are barely tested. No measured case had a halogen, a precursor or a large ligand, or was on Mo or a silicide.", "A random 162 steps were searched again on PET-MAD alone, about three times as hard and from another seed. In rev-vdW-DF2 its top was over 0.1 eV lower (about 14% of a typical barrier) in 24, and that much higher in 11. Only 10 of the lower ones were converged saddles that lead to the products, and those were at most 0.5 eV lower.", "As a test of the program alone, VASP made r²SCAN+rVV10 single points on the same structures for 1099 steps of smaller fragments without spin. Its barriers differed from our DFT code's by a mean 0.004 eV (0.6% of their mean size), and by at most 0.03."], "outcome": "The top is a saddle that was converged on DFT's forces, with a negative curvature along its mode. DFT relaxations from its two sides gave the structures before and after it. Those could stop at 0.05 eV/Å, so either may be a shelf and no true minimum.", "top_above_the_reactants_eV": {"rev-vdW-DF2": 1.11, "r²SCAN+rVV10": 1.11, "optB88-vdW": 1.15, "RPBE": 1.17, "range": "0.06 eV, 5% of their mean size (0.04 eV without RPBE)"}, "reaction_energy_eV": {"rev-vdW-DF2": 0.43, "r²SCAN+rVV10": 0.45, "optB88-vdW": 0.45, "RPBE": 0.36, "range": "0.09 eV, 21% of their mean size (0.02 eV without RPBE)", "signs": "agree"}, "rates": {"about": "By transition-state theory, at kT/h over the highest in free energy of the top and the two sides, with no tunnelling, diffusion or count of equivalent paths. Where two fragments meet, a constant is per site, and is to be multiplied by both coverages. The adsorbate's atoms vibrate harmonically on a rigid slab, with imaginary modes and those under 50 cm⁻¹ raised to that, which understates the entropy of what is loosely bound.", "°C": [200, 300, 400], "forward": {"rev-vdW-DF2_zero_point_change_to_the_top_eV": -0.18, "rev-vdW-DF2_prefactor_over_the_top_at_300_°C_per_s": "8.7e+12", "log10_rate_constant_per_s": {"rev-vdW-DF2": [3.0, 4.8, 6.1], "r²SCAN+rVV10": [3.0, 4.8, 6.1], "optB88-vdW": [2.5, 4.4, 5.7], "RPBE": [2.3, 4.2, 5.6], "range": [0.7, 0.6, 0.5], "range_without_RPBE": [0.5, 0.4, 0.4]}}, "backward": {"rev-vdW-DF2_zero_point_change_to_the_top_eV": -0.05, "rev-vdW-DF2_prefactor_over_the_top_at_300_°C_per_s": "1.5e+12", "log10_rate_constant_per_s": {"rev-vdW-DF2": [5.5, 6.7, 7.5], "r²SCAN+rVV10": [5.6, 6.8, 7.6], "optB88-vdW": [5.2, 6.4, 7.3], "RPBE": [4.0, 5.5, 6.5], "range": [1.6, 1.3, 1.1], "range_without_RPBE": [0.4, 0.4, 0.3]}}}, "in_rev-vdW-DF2": {"apart": {"CH3NH*": "N to 2 Cu", "CH2NH*": "N to 1 Cu", "H*": "H to 3 Cu"}, "along_the_path": {"before": {"eV_against_the_top_on_the_structures_mesh": -1.11, "parting_C1–H3_Å": 1.1, "bonded": "N to 2 Cu"}, "top": {"eV_against_the_top_on_the_structures_mesh": 0.0, "parting_C1–H3_Å": 1.58, "bonded": "H to 1 Cu; N to 1 Cu"}, "after": {"eV_against_the_top_on_the_structures_mesh": -0.69, "parting_C1–H3_Å": 3.48, "bonded": "H to 3 Cu; N to 1 Cu"}}, "at_the_top": {"bonds_to_the_slab_Å": {"H3–Cu(s)": [1.75], "N5–Cu(s)": [1.96]}, "own_bonds_Å": {"C1–H2": 1.1, "C1–H4": 1.1, "C1–N5": 1.36, "N5–H6": 1.02}, "bader_charge_e": -0.37, "bader_charges_e": {"C1": 0.42, "H2": 0.05, "H3": -0.16, "H4": 0.05, "N5": -1.07, "H6": 0.35}, "work_function_eV": {"clean": 5.02, "with_it": 4.43}, "d_band_centre_of_the_bonded_atoms_when_clean_eV": -2.44, "largest_move_of_a_slab_atom_Å": 0.18, "wavenumbers_cm-1": "944i 82 108 182 262 372 482 703 836 1040 1130 1187 1264 1326 1440 2957 3038 3370", "structure_Å": "C1 0.00 0.00 2.35; H2 -0.37 -0.64 3.16; H3 -1.00 -0.65 1.32; H4 -0.43 1.01 2.34; N5 1.29 -0.11 1.95; H6 1.73 -0.97 2.31; Cu(s) -0.76 0.47 -0.01; Cu(s) 1.89 0.49 0.18"}}, "run_times": ["a search for a fragment's poses with the learned potential PET-MAD (70 atoms): 217 s on 16 vCPUs (Intel Xeon).", "a search for a step's saddles with the learned potential PET-MAD (70 atoms): 712 s on 16 vCPUs (Intel Xeon).", "rev-vdW-DF2 search for a saddle and its ends in our DFT code, with the learned potential PET-MAD choosing the steps (70 atoms): 612 s on 16 vCPUs (AMD EPYC).", "rev-vdW-DF2 relaxation of a slab in our DFT code (64 atoms): 33 s on 16 vCPUs (AMD EPYC).", "rev-vdW-DF2 single point on a slab in our DFT code, with a search for lower electronic states, 3 runs (64 to 70 atoms): 61 to 339 s each on 16 vCPUs (AMD EPYC, Intel Xeon).", "r²SCAN+rVV10 single point on a slab in our DFT code, with a search for lower electronic states, 2 runs (64 to 70 atoms): 156 to 188 s each on 16 vCPUs (AMD EPYC).", "optB88-vdW single point on a slab in our DFT code, with a search for lower electronic states, 2 runs (64 to 70 atoms): 51 to 66 s each on 16 vCPUs (AMD EPYC).", "RPBE single point on a slab in our DFT code, with a search for lower electronic states, 2 runs (64 to 70 atoms): 42 to 44 s each on 16 vCPUs (AMD EPYC).", "searches for saddles and their ends with a learned potential, and not DFT (70 atoms): 8 s on one shared H100.", "rev-vdW-DF2 force constants of an adsorbate by finite differences in our DFT code (70 atoms): 424 s on 16 vCPUs (AMD EPYC)."]}